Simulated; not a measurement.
{"formula": "NdPt5", "space_group": "P6/mmm", "property": "surface energy and work function", "of": {"face": "(1 0 -1 1)", "termination": "half a plane of Pt, with Pt at 0.53 Å and NdPt2 at 1.60 Å beneath it as cut"}, "method": {"name": "r²SCAN on a slab", "program": "our DFT code", "known_error": "In our r²SCAN tests, work functions were 0.2 eV too low on average and up to 0.7 (37 faces of 16 crystals), and five elements' mean surface energies within 21% of measurement; compounds' are untested."}, "notes": ["The surface stress is rough: in our test on one face of a metal, it went from 0.8 to 1.9 N/m with the mesh and the thickness.", "The cut leaves half of one plane on each side, and a face that ends in a whole plane can have very different values.", "The cut breaks 29.0 Pt–Pt (2.69 to 3.10 Å) and 23.2 Nd–Pt (3.10 to 3.48 Å) bonds per nm², for the two new faces together.", "The slab is bare and stoichiometric. A learned potential (PET-OMat) chose its cut and starting positions, from which r²SCAN relaxed it. A reconstruction may have been missed, and no other thickness was tried.", "The values leave out spin–orbit coupling.", "The remaining notes are on the crystal's structure and ground state.", "Nd is calculated as trivalent, with its 4f electrons held in the core, so their moment and levels are left out. Its PAW file is pslibrary's, regenerated with an added f projector that was set by agreement with VASP.", "The ground state's values with spin–orbit coupling are our DFT code's without it, plus the changes that VASP finds in r²SCAN, since our DFT code can't add it with our PAW files that hold 4f electrons in the core."], "values": {"surface_energy_J_per_m2": 1.87, "work_function_eV": 4.79, "tensile_surface_stress_averaged_over_directions_N_per_m": 1.7, "outer_atoms_move_out_from_slab_middle_A": {"Pt": -0.12}}, "structure": {"cell": {"a": 5.375, "c": 4.415}, "sites": [["Nd", "1a", 0, 0, 0], ["Pt", "2c", "1/3", "2/3", 0], ["Pt", "3g", 0.5, 0, 0.5]], "relaxed_in": "r²SCAN", "starting_structure": "a measured one from the Crystallography Open Database", "slab": {"atoms": 60, "thickness_A": 16.0, "surface_cell": {"a": 6.96, "b": 10.3, "gamma": 74.2}}}, "ground_state": {"method": "r²SCAN", "program": "our DFT code", "energy_above_hull_meV_per_atom": 0, "magnetic_order_without_4f_moments": "none"}, "notes_on_the_results": {"notes": ["Another cut of this face gives 1.87 J/m², as the mean of its two sides.", "Another cut of this face gives 1.84 J/m², as the mean of its two sides."]}, "run_times": {"this_property": ["The learned potential PET-OMat, first guess at the structure, which DFT may not use (6 atoms): 11 s on 4 vCPUs (AMD EPYC).", "The learned potential PET-OMat, screening and relaxations of candidate slabs, 4 runs (at most 112 atoms): from 47 s (1 face) to 4.1 min (12 faces) on 16 vCPUs (AMD EPYC), summing to 6.7 min.", "Our DFT code, r²SCAN relaxation in a fixed cell, 7 runs (cell with vacuum): from 31 s (24 atoms, 49 k-points, 4 steps) to 5.6 min (60 atoms, 24 k-points, 6 steps) on 16 vCPUs (Intel Xeon), summing to 18 min.", "Our DFT code, r²SCAN single point, 11 runs: from 23 s (12 atoms, 1,155 k-points) to 4.6 min (60 atoms, 55 k-points, cell with vacuum) on 16 vCPUs, summing to 21 min.", "Our DFT code, r²SCAN single point, 3 runs (6 atoms): from 23 s (1,815 k-points) to 94 s (2,541 k-points) on 4 vCPUs (Intel Xeon), summing to 3.2 min.", "Together these used 12 vCPU-hours.", "These runs were for 7 cuts of its faces together."]}}